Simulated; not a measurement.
{"material": "amorphous SiO₂/largely crystalline HfO₂ with an oxide layer of 75% Ga and 25% Ba", "family": "dipole layers between amorphous silica and largely crystalline hafnia", "design": {"dopant": "Ga", "codopant": "Ba", "share": 25}, "added_cations_1e14_per_cm2": {"Ba": 1.81, "Ga": 5.44}, "method": "Learned potentials made this structure. NEP89 quenched the two films, and PET-MAD relaxed them, and then, with every mass set to 25 u, melted the middle of the stack at 5000 K, held it at 3200 K for 4.5 ps, cooled it to 1400 K in 9 ps and then to 100 K, and relaxed it. r²SCAN at 500 eV (PAW, Γ point, dipole correction) then relaxed it for up to 12 steps, towards 0.12 eV/Å. Atoms tagged 0 stayed where the potentials put them, and those tagged 2 moved as one body. The undoped stacks' and crystalline oxides' values were calculated beforehand in the DFT code, with the same PAW files. A threshold shift is the vacuum step of a blank, which is the same stack with a layer of HfO₂, less this stack's.", "check_against_measurements": "This method missed its check: for six elements, differences between mean shifts were 0.32 V off, where 0.25 was allowed and predicting no change gives 0.44. That supports a large change's direction, and not its size. The other quantities are unchecked. No measured shift was compared for Ba. No measured shift was compared for Ga.", "limits": "There is no silicon channel, gate metal or fixed charge, and the layer was put at the interface by hand. The potentials have no explicit long-range electrostatics. PET-MAD's energies favour large dipoles more than r²SCAN's do, so it probably exaggerates differences between layers. The slab's free faces can set its gap. The melt's height is fixed by an assumed volume for each oxide, which the added thickness mostly repeats.", "note": "This is one small glass. Its step scatters from glass to glass by 0.6 to 1.2 V, depending on the layer, so only the mean of many is a prediction. A state's shares are as the DFT code divides it among the atoms, and another division would give other shares.", "zero_of_the_shifts": "The blank only adds HfO₂ to HfO₂, which should shift nothing, yet its vacuum step lies 0.26 ± 0.05 V from that of the stack with no layer, for an unknown cause. So the zero of these shifts is unsure by about that much, and those from the blank were mostly more negative than the measured ones.", "threshold_shift_of_all_cells_V": {"mean": -0.39, "standard_error": 0.079, "cells": 128, "mean_from_the_stack_with_no_layer": -0.126}, "r2SCAN": {"vacuum_step_hafnia_less_silica_eV": -0.21, "slab_gap_eV": 3.986, "highest_filled_state_shares": {"Si": 0.0, "O": 0.94, "Hf": 0.02, "Ba": 0.0, "Ga": 0.03}, "lowest_empty_state_shares": {"Si": 0.07, "O": 0.62, "Hf": 0.09, "Ba": 0.07, "Ga": 0.15}, "threshold_shift_V": -1.622, "largest_force_left_eV_per_angstrom": 0.105, "dopants": {"Ba": {"effective_coordination_number": 4.46, "oxygen_bond_angstrom": 2.705, "share_of_its_oxygens_on_Si": 0.56, "share_of_its_oxygens_on_Hf": 0.44}, "Ga": {"effective_coordination_number": 3.96, "oxygen_bond_angstrom": 1.858, "share_of_its_oxygens_on_Si": 0.37, "share_of_its_oxygens_on_Hf": 0.58}}, "Si_O_Si_bridges": 43, "oxygens_on_one_Si": 10, "O_O_bonds": 0}, "structure_from_the_learned_potentials": {"cell_angstrom": [10.5, 10.5, 29.0], "elements": "Si O O O O Si O Si O O O O O O O O Si O O O O Si Si O Si Si Si Si O O O O O O O O O Si O O O Si Si O O O Si O Si Si Si Si O O Si O O O O O O O Si Si O O Si Si O Si O O Hf O O O Hf O O Hf O Hf Hf Hf O O O Hf Hf Hf O O O O O O O O O O O Hf O Hf Hf O O O Hf Hf O Hf O Hf O O O O O Hf Hf O O O O O Hf O O O O Hf Hf O Hf O O O O O O O Hf Hf O Ba O O Ga O Ga O O Ga Ga O O O Ga O Ga O Ba", "tags": "1111100110011010000000000111011101111111110010011001101101101011000000012121111111212112121212121221222211211111112122222122211122122111222212221111111111111111111", "positions_angstrom": [[2.68, 9.908, 11.166], [5.759, 3.519, 10.936], [7.421, 10.418, 13.55], [2.738, 8.264, 10.93], [4.07, 10.447, 10.482], [8.188, 0.898, 6.871], [1.486, 5.811, 5.222], [5.414, 3.179, 12.501], [8.282, 7.552, 12.126], [5.612, 6.841, 7.219], [10.018, 4.666, 8.482], [8.134, 3.036, 9.938], [9.531, 3.534, 14.317], [2.063, 1.444, 7.842], [8.942, 9.192, 10.256], [3.98, 1.221, 5.894], [5.26, 0.381, 6.464], [0.76, 6.857, 7.538], [5.217, 0.581, 8.065], [10.128, 4.132, 5.975], [8.543, 2.496, 7.198], [6.962, 6.324, 8.017], [1.515, 7.2, 6.132], [6.756, 0.891, 6.059], [4.861, 9.972, 9.173], [1.771, 6.954, 11.002], [9.419, 2.301, 10.66], [8.962, 0.346, 13.178], [9.312, 0.175, 5.897], [2.879, 5.59, 14.68], [7.881, 5.13, 11.385], [2.445, 6.101, 12.187], [3.102, 7.544, 6.345], [9.804, 9.48, 12.773], [6.74, 3.512, 13.367], [4.121, 4.148, 12.825], [6.285, 9.4, 9.818], [10.385, 4.055, 13.048], [1.545, 10.458, 10.127], [10.319, 1.647, 9.44], [6.561, 5.334, 9.252], [4.116, 5.885, 15.703], [1.259, 4.335, 5.936], [4.125, 8.691, 8.48], [1.631, 5.911, 9.757], [7.865, 5.227, 7.152], [2.407, 1.551, 6.212], [9.875, 5.633, 13.006], [8.317, 5.992, 12.64], [0.943, 5.465, 8.359], [9.067, 4.085, 7.231], [7.76, 9.168, 9.161], [5.152, 4.631, 15.479], [0.387, 9.993, 7.761], [9.513, 8.46, 11.559], [9.701, 0.81, 14.516], [1.448, 0.438, 5.516], [8.942, 1.23, 11.798], [3.553, 5.838, 17.192], [7.754, 7.709, 8.45], [10.197, 3.405, 11.566], [8.077, 10.421, 8.216], [7.076, 4.224, 10.342], [2.759, 4.892, 13.226], [0.643, 8.482, 5.579], [5.111, 9.277, 6.14], [0.287, 9.986, 6.138], [4.492, 8.036, 7.023], [2.027, 2.975, 5.478], [0.948, 0.635, 8.763], [1.867, 4.512, 7.439], [5.074, 1.633, 12.794], [8.401, 9.668, 22.239], [7.947, 5.814, 16.322], [4.52, 9.662, 23.725], [6.139, 0.974, 18.176], [9.911, 0.84, 19.68], [8.66, 2.522, 20.112], [6.35, 4.271, 17.947], [9.886, 7.848, 19.55], [3.427, 9.705, 20.181], [4.712, 7.983, 19.595], [0.566, 0.907, 23.336], [2.047, 2.527, 18.103], [7.286, 0.92, 21.956], [3.15, 0.778, 18.221], [5.576, 8.742, 17.664], [5.818, 0.914, 23.35], [7.213, 4.209, 15.216], [3.158, 6.152, 22.245], [8.673, 9.612, 20.125], [1.711, 9.654, 23.764], [6.061, 2.21, 15.56], [4.52, 6.156, 23.727], [3.418, 6.131, 20.024], [1.713, 6.152, 23.764], [8.89, 4.367, 18.439], [6.966, 6.168, 23.778], [1.716, 2.653, 23.763], [8.614, 6.287, 20.084], [4.57, 4.412, 21.762], [0.569, 7.905, 23.341], [4.567, 0.91, 21.764], [0.568, 4.405, 23.34], [2.039, 6.353, 18.456], [1.355, 4.454, 18.298], [4.524, 2.664, 23.719], [7.344, 6.006, 13.888], [7.5, 2.597, 18.381], [7.58, 5.928, 18.277], [5.856, 6.304, 19.357], [4.701, 1.03, 19.663], [1.468, 3.936, 13.301], [10.327, 4.344, 19.739], [9.813, 0.919, 21.752], [3.399, 2.716, 20.073], [9.818, 7.913, 21.757], [4.571, 7.904, 21.767], [9.771, 9.668, 23.71], [5.817, 4.414, 23.352], [8.404, 6.168, 22.245], [5.94, 2.752, 19.901], [7.289, 7.916, 21.959], [6.966, 2.666, 23.772], [6.963, 9.666, 23.769], [5.946, 9.633, 20.037], [4.79, 4.319, 19.391], [0.61, 9.713, 19.263], [2.04, 0.905, 21.948], [9.772, 6.163, 23.718], [3.924, 3.291, 17.696], [8.402, 2.669, 22.241], [3.156, 9.656, 22.247], [8.322, 7.993, 18.08], [7.213, 9.745, 18.525], [2.642, 9.492, 15.876], [9.815, 4.416, 21.756], [2.044, 7.903, 21.955], [7.288, 4.421, 21.961], [2.04, 4.404, 21.95], [0.715, 2.402, 19.673], [9.774, 2.664, 23.712], [5.819, 7.912, 23.354], [3.156, 2.656, 22.242], [3.126, 8.141, 18.228], [9.663, 7.626, 15.654], [8.653, 0.747, 18.126], [0.45, 7.41, 17.795], [3.077, 0.232, 14.538], [8.256, 2.869, 16.426], [9.807, 2.222, 15.673], [4.929, 10.045, 14.748], [4.771, 7.31, 15.3], [6.033, 0.968, 14.216], [2.303, 9.717, 18.623], [0.29, 7.55, 11.26], [0.64, 2.019, 16.859], [3.076, 1.949, 15.18], [4.34, 8.871, 16.262], [2.632, 10.238, 12.735], [4.416, 2.857, 15.968], [0.661, 6.228, 20.024], [5.683, 8.234, 12.989]]}, "structure_after_r2SCAN": {"cell_angstrom": [10.5, 10.5, 29.0], "elements": "Si O O O O Si O Si O O O O O O O O Si O O O O Si Si O Si Si Si Si O O O O O O O O O Si O O O Si Si O O O Si O Si Si Si Si O O Si O O O O O O O Si Si O O Si Si O Si O O Hf O O O Hf O O Hf O Hf Hf Hf O O O Hf Hf Hf O O O O O O O O O O O Hf O Hf Hf O O O Hf Hf O Hf O Hf O O O O O Hf Hf O O O O O Hf O O O O Hf Hf O Hf O O O O O O O Hf Hf O Ba O O Ga O Ga O O Ga Ga O O O Ga O Ga O Ba", "tags": "1111100110011010000000000111011101111111110010011001101101101011000000012121111111212112121212121221222211211111112122222122211122122111222212221111111111111111111", "positions_angstrom": [[2.647, 9.862, 11.12], [5.593, 3.483, 10.759], [7.276, 10.296, 13.326], [2.759, 8.216, 10.894], [4.044, 10.416, 10.471], [8.188, 0.898, 6.871], [1.486, 5.811, 5.222], [5.267, 3.128, 12.329], [8.2, 7.471, 11.795], [5.612, 6.841, 7.219], [10.018, 4.666, 8.482], [7.996, 2.926, 9.809], [9.354, 3.501, 14.109], [2.063, 1.444, 7.842], [9.006, 9.227, 10.161], [3.98, 1.221, 5.894], [5.26, 0.381, 6.464], [0.76, 6.857, 7.538], [5.217, 0.581, 8.065], [10.128, 4.132, 5.975], [8.543, 2.496, 7.198], [6.962, 6.324, 8.017], [1.515, 7.2, 6.132], [6.756, 0.891, 6.059], [4.861, 9.972, 9.173], [1.77, 6.926, 10.996], [9.304, 2.236, 10.541], [8.817, 0.249, 13.026], [9.312, 0.175, 5.897], [2.721, 5.354, 14.697], [7.83, 4.99, 11.244], [2.369, 6.11, 12.244], [3.102, 7.544, 6.345], [9.675, 9.362, 12.72], [6.605, 3.508, 13.138], [3.956, 4.065, 12.68], [6.287, 9.396, 9.81], [10.239, 4.033, 12.874], [1.52, 10.429, 10.099], [10.284, 1.633, 9.365], [6.48, 5.319, 9.194], [4.043, 5.759, 15.578], [1.259, 4.335, 5.936], [4.125, 8.691, 8.48], [1.659, 5.876, 9.754], [7.865, 5.227, 7.152], [2.407, 1.551, 6.212], [9.766, 5.62, 12.831], [8.212, 5.961, 12.426], [0.943, 5.465, 8.359], [9.067, 4.085, 7.231], [7.762, 9.171, 9.149], [5.097, 4.567, 15.23], [0.387, 9.993, 7.761], [9.482, 8.406, 11.441], [9.518, 0.751, 14.358], [1.448, 0.438, 5.516], [8.856, 1.132, 11.65], [3.67, 5.715, 17.131], [7.754, 7.709, 8.45], [10.066, 3.366, 11.41], [8.077, 10.421, 8.216], [6.958, 4.133, 10.221], [2.624, 4.799, 13.179], [0.643, 8.482, 5.579], [5.111, 9.277, 6.14], [0.287, 9.986, 6.138], [4.492, 8.036, 7.023], [2.027, 2.975, 5.478], [0.948, 0.635, 8.763], [1.867, 4.512, 7.439], [4.962, 1.573, 12.582], [8.301, 9.637, 21.912], [7.858, 5.788, 16.04], [4.42, 9.63, 23.398], [6.025, 0.924, 17.885], [9.831, 0.81, 19.353], [8.565, 2.479, 19.797], [6.268, 4.26, 17.651], [9.81, 7.836, 19.234], [3.302, 9.646, 19.82], [4.628, 7.944, 19.306], [0.466, 0.875, 23.009], [1.964, 2.502, 17.798], [7.186, 0.888, 21.629], [3.05, 0.757, 17.914], [5.541, 8.656, 17.353], [5.718, 0.883, 23.022], [7.144, 4.17, 14.984], [3.058, 6.121, 21.918], [8.593, 9.586, 19.8], [1.611, 9.623, 23.436], [6.0, 2.11, 15.297], [4.42, 6.124, 23.4], [3.322, 6.118, 19.736], [1.613, 6.12, 23.437], [8.806, 4.348, 18.151], [6.866, 6.136, 23.45], [1.616, 2.622, 23.436], [8.553, 6.264, 19.765], [4.47, 4.38, 21.434], [0.468, 7.873, 23.013], [4.466, 0.878, 21.437], [0.468, 4.373, 23.012], [1.951, 6.309, 18.18], [1.274, 4.436, 17.948], [4.423, 2.632, 23.391], [7.206, 6.037, 13.642], [7.368, 2.554, 18.124], [7.491, 5.904, 18.004], [5.792, 6.278, 19.111], [4.578, 1.01, 19.348], [1.31, 3.885, 13.151], [10.246, 4.321, 19.429], [9.713, 0.887, 21.425], [3.279, 2.701, 19.75], [9.718, 7.882, 21.429], [4.471, 7.872, 21.44], [9.671, 9.636, 23.383], [5.717, 4.383, 23.024], [8.304, 6.136, 21.918], [5.816, 2.733, 19.58], [7.188, 7.884, 21.632], [6.866, 2.634, 23.444], [6.863, 9.634, 23.442], [5.854, 9.586, 19.735], [4.674, 4.333, 19.055], [0.528, 9.694, 18.896], [1.94, 0.873, 21.621], [9.672, 6.131, 23.391], [3.868, 3.2, 17.409], [8.302, 2.637, 21.914], [3.056, 9.624, 21.919], [8.252, 7.964, 17.772], [7.118, 9.713, 18.23], [2.511, 9.5, 15.78], [9.715, 4.385, 21.428], [1.944, 7.872, 21.628], [7.188, 4.39, 21.634], [1.94, 4.372, 21.623], [0.619, 2.385, 19.35], [9.674, 2.633, 23.385], [5.719, 7.88, 23.027], [3.056, 2.624, 21.914], [3.079, 8.076, 17.861], [9.53, 7.621, 15.392], [8.547, 0.725, 17.815], [0.384, 7.38, 17.484], [2.96, 0.196, 14.42], [8.146, 2.862, 16.201], [9.671, 2.178, 15.474], [4.779, 9.945, 14.536], [4.536, 7.212, 15.064], [5.894, 0.852, 13.989], [2.208, 9.665, 18.179], [0.295, 7.548, 11.183], [0.535, 1.935, 16.595], [2.985, 1.928, 14.95], [4.197, 8.762, 16.068], [2.488, 10.183, 12.668], [4.374, 2.779, 15.709], [0.598, 6.207, 19.718], [5.534, 8.112, 12.776]]}, "run_times": ["melt and quench of 2 cells with the learned potential PET-MAD, 64 runs (163 atoms): 2,168 to 7,586 s each on 4 vCPUs (AMD EPYC, Intel Xeon).", "r²SCAN relaxation, 128 runs (163 atoms): 116 to 710 s each on 16 vCPUs (AMD EPYC, Intel Xeon).", "HSE06 single point, 4 runs (163 atoms): 454 to 679 s each on 16 vCPUs (AMD EPYC)."]}